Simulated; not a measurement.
{"formula": "KNO2", "space_group": "Cm", "property": "vacancy", "of": {"defect": "K vacancy", "charge": 0}, "method": {"name": "r²SCAN supercell, relaxed in a fixed cell", "program": "dft", "known_error": "In 25 pure metals the vacancy's energy was 0.3 eV from the measured one on average and up to 1.1 eV off, and five vacancies other than O's in compounds with a gap were 0.2 to 1.1 eV too low; no alloy or metallic compound was checked, and of magnetic compounds only two oxides, whose O vacancies were 0.3 and 0.9 eV too high."}, "notes": ["It is in a supercell of 60 atoms that repeats every 10.7 Å.", "In the compound the chemical potential of K is at most its element's, and wherever it is lower, the vacancy costs less by as much.", "Only the neutral defect was calculated, though in a crystal with a gap a charged one may cost less.", "The remaining notes are on the crystal's structure and ground state.", "The gap in r²SCAN is typically 20 to 30% too narrow, by our tests."], "caution": "Some of these results are doubtful; see the notes after them.", "structure": {"cell": {"a": 6.912, "b": 5.713, "c": 4.098, "beta": 116.6}, "sites": [["K", "2a", 0, 0, 0], ["N", "2a", 0.479, 0, 0.4173], ["O", "4b", 0.0757, 0.3143, 0.566]], "relaxed_in": "r²SCAN", "starting_structure": "a calculated one from the Materials Project"}, "values": {"formation_energy_with_its_atom_put_in_its_element_eV": 4.46, "the_same_with_no_atom_moved_eV": 4.88, "element_as": "bcc K (space group Im-3m)", "change_of_net_moment_muB": 1.0}, "ground_state": {"method": "r²SCAN", "program": "dft", "energy_above_hull_meV_per_atom": 16, "magnetic_order": "none"}, "notes_on_the_results": {"notes": ["Relaxing moves the nearest atoms: 6 O by 0.32 to 0.56 Å outwards; 1 N by 0.24 Å outwards. The distances that shorten by 0.4 Å or more, to under 3.6 Å, are 2 K–O from 3.75 to 3.04 Å and 2 O–O from 4.07 to 3.44 Å. One further N atom moves by 0.6 Å.", "The crystal's gap in r²SCAN is 2.99 eV, and the vacancy leaves 1.0 holes in the valence band or near it.", "Many real oxides, nitrides and halides trap a hole on one or two anions beside a cation's vacancy, and a functional without exact exchange tends to spread it. So such a vacancy's empty levels may lie much deeper in the gap, and nothing here shows that it is a shallow acceptor.", "A learned potential (PET-OMat) gave DFT its first guess. It also pushed the atoms around this vacancy to look for other minima, and the lowest that it reached in that way led DFT to the same energy as another starting structure. From the undistorted crystal, DFT reached the same energy."]}, "run_times": {"this_property": ["The learned potential PET-OMat, relaxations of a supercell with a vacancy (59 atoms, 1 defect position): 3.8 min on 16 vCPUs (AMD EPYC).", "r²SCAN relaxation in a fixed cell, 7 runs (9 k-points): from 30 s (60 atoms, 7 steps) to 65 s (59 atoms, spin-polarised, 7 steps) on 16 vCPUs (AMD EPYC), summing to 5.4 min.", "r²SCAN single point, 9 runs (59 atoms, spin-polarised): from 19 s (9 k-points) to 46 s (16 k-points) on 16 vCPUs (AMD EPYC), summing to 4.8 min.", "r²SCAN single point, 2 runs (4 atoms): 6 s (135 k-points) and 8 s (240 k-points) on 4 vCPUs (AMD EPYC).", "Together these used 3.7 vCPU-hours.", "Its runs, timed or not, include those on the perfect crystal, but not any shared ones behind its element's energy."]}}